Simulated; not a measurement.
{"formula": "Ca5Bi3F", "space_group": "I4/mcm", "property": "point defect", "of": {"defect": "interstitial H"}, "method": {"name": "r²SCAN+rVV10 supercell at one k-point, searched from several starting structures in PBEsol, corrected for its size, and set against HSE06's band edges", "program": "VASP 6.6.1, with our DFT code for the band edges and the permittivity, and pydefect 0.10.1 for the correction", "known_error": "Hydrogen's levels were 0.07 eV from measured ones on average in eight semiconductors; formation energies were 0.5 eV off for Schottky and Frenkel pairs, nearly all in halides, and a like calculation of neutral oxygen vacancies was 0.8 eV off."}, "notes": ["Charges from +1 to −1 were calculated, in a supercell of 72 atoms whose images lie 12.2 Å apart. There, at one mean-value k-point, away from Γ, VASP relaxed twelve defect structures with PBEsol, and then, with r²SCAN+rVV10, the best at each charge that the defect held. A relaxation stops, often at its first step in the second functional, once it is predicted to gain under 4 meV more in the first or 8 meV in the second, and that gain is counted. One that runs out of steps may have up to 50 meV left. The size correction (after Kumagai and Oba) uses a static permittivity of 18 to 25 by axis, from our DFT code's perturbation theory with r²SCAN. That functional gives this crystal a direct gap of only 0.48 eV, so the permittivity is a rough one, from a coarse k-mesh that avoids the points of high symmetry.", "H₂ is taken as no richer than at 1000 K and 1 bar, and all else is at 0 K. Steam and hydrogen's other gaseous compounds are counted only as solids at 0 K, so in a crystal that hydrogen reduces easily the true formation energy is higher.", "Only its likeliest places were calculated, so a lower one may have been missed. Only the nearest neighbours are listed, so longer bonds may be left out.", "The remaining notes are on the crystal's structure and ground state.", "Without spin–orbit coupling, the gap in r²SCAN+rVV10 of a compound of Pb, Bi or Po can be far wider than the real one, as it is in PbTe and Bi₂Te₃.", "With spin–orbit coupling a gap in r²SCAN+rVV10 is usually too narrow, so it needn't be nearer the real one than the gap without."], "caution": "Some of these results are doubtful; see the notes after them.", "values": {"host_band_gap_eV": 0.42, "stable_charges": [0, -1], "transition_levels": [{"charges": "0/-1", "above_valence_band_eV": 0.01, "below_conduction_band_eV": 0.42, "kind": "shallow acceptor"}], "formation_energy_with_fermi_level_at_valence_band_top_eV": {"0": 0.79, "-1": 0.8}, "formation_energy_with_fermi_level_in_mid_gap_eV": 0.59, "growth_for_these_energies": {"favours_the_defect": "most", "chemical_potentials_from_elements_at_0_K_eV": {"H": -0.71}, "in_equilibrium_with": ["H₂ gas at 1000 K and 1 bar"]}}, "structure": {"cell": {"a": 8.601, "c": 13.937}, "sites": [["Ca", "4c", 0, 0, 0], ["Ca", "16l", 0.1466, 0.6466, 0.1421], ["Bi", "4a", 0, 0, 0.25], ["Bi", "8h", 0.3429, 0.8429, 0], ["F", "4b", 0, 0.5, 0.25]], "relaxed_in": "r²SCAN+rVV10", "starting_structure": "a guess, made by putting other elements into another crystal's structure, and relaxing or resizing it with learned potentials"}, "ground_state": {"method": "r²SCAN+rVV10", "program": "our DFT code", "energy_above_hull_meV_per_atom": 0, "magnetic_order": "none"}, "notes_on_the_results": {"notes": ["Aligned by the mean electrostatic potential, HSE06's valence-band top lies 0.10 eV below r²SCAN+rVV10's, and its conduction-band bottom 0.09 eV below r²SCAN+rVV10's, whose gap is 0.41 eV with the supercell's settings. Spin–orbit coupling is left out, and may narrow that gap by up to about 1 eV. Unless it is said below, a deep level stays put while those edges move, so its depth changes by that edge's shift.", "The level (0/−1) is shallow: no deeper state of its hole was found by a search that began in PBEsol, and a hydrogen-like model with a calculated band mass of 0.29 free-electron masses binds it by under 0.01 eV.", "At a charge of −1, it has 4 Ca at 2.15 to 2.51 Å and 1 F at 2.37 Å.", "With the Fermi level at the valence-band top, the formation energy is 1.79 eV at a charge of +1. By these runs that charge is never stable, and in a larger cell the defect may not keep it."]}, "run_times": {"this_property": ["Our DFT code, r²SCAN single point, 2 runs (18 atoms): 12 s (16 k-points) and 19 s (75 k-points) on 4 vCPUs (AMD EPYC).", "Our DFT code, r²SCAN single point with band energies (18 atoms, 75 k-points, bands at 49 k-points): 19 s on 16 vCPUs (AMD EPYC).", "Our DFT code, r²SCAN single point with band energies (18 atoms, 75 k-points, bands at 3 k-points): 18 s on 4 vCPUs (AMD EPYC).", "Our DFT code, HSE06 single point with band energies (18 atoms, 32 k-points, bands at 1 k-point): 2.6 min on 16 vCPUs (AMD EPYC).", "Our DFT code, r²SCAN single point with band energies (18 atoms, 75 k-points, bands at 4 k-points): 16 s on 4 vCPUs (AMD EPYC).", "Our DFT code, r²SCAN DFPT permittivity and Born charges with their ground state (18 atoms, 16 k-points): 2.9 min on 16 vCPUs (AMD EPYC).", "Our DFT code, r²SCAN DFPT Γ-point phonons with their ground state (18 atoms, 16 k-points): 18 min on 16 vCPUs (AMD EPYC).", "pydefect, finite-size charge corrections, 12 runs: 2 to 3 s each on 4 vCPUs, summing to 27 s.", "Its runs, timed or not, include those on the perfect crystal, and any on an element, but not those behind its hull of competing phases."]}}